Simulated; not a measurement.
{"formula": "InCl", "space_group": "P2_13", "property": "relaxed structure and ground state", "method": {"name": "r²SCAN+D4", "program": "dft", "in_general": "The crystal is relaxed with density functional theory in a plane-wave PAW code, using r²SCAN+D4, with spin. That is r²SCAN, a meta-GGA functional, with the D4 correction for dispersion forces. DFT starts from a learned potential's guess (PET-MAD or PET-OMat) where that lies near the starting structure, and from the starting structure too where the guess goes far. A few collinear magnetic orders are tried wherever a moment survives, and the relaxation keeps the starting symmetry unless such an order lowers it. All this is at 0 K, for perfectly ordered crystals, without zero-point energy, spin–orbit coupling or a Hubbard U. D4 adds an attraction between pairs of atoms, whose strength goes by their elements, their numbers of neighbours and their estimated charges, and a term for triples. For many elements the pairs' strength can change abruptly with the number of neighbours, which put steps of up to 40 meV per atom in the energies of their measured crystals as we scaled the cells. Such steps turned up with Be, Na, Mg, K, Ca, Cr, Mn, Fe, Co, Ni, Rb, Sr, Tc, Ru, Pd, In, Sn, Cs, Ba, Eu, Re, Os, Tl and Pb, though seldom with some of them. Smaller ones, of up to about 7 meV per atom, also turned up with some of the other elements, most often Mo and W."}, "notes": ["The dispersion term of r²SCAN+D4 can change abruptly with an atom's number of neighbours. As we scaled measured crystals' cells, this put steps of up to 8 meV per atom in the energies of some with In. We didn't check this crystal or its elements' references for such a step. One could make its cell and energy wrong."], "values": {"volume_Å3_per_atom": 30.2, "density_g_per_cm3": 4.13, "formation_energy_eV_per_atom": -1.014, "band_gap_eV": 2.47, "least_direct_gap_eV": 2.47, "magnetic_order": "none"}, "structure": {"cell": {"a": 12.457}, "sites": [["In", "4a", 0.0294, 0.0294, 0.0294], ["In", "4a", 0.4713, 0.4713, 0.4713], ["In", "12b", 0.0259, 0.7529, 0.7753], ["In", "12b", 0.0239, 0.7551, 0.2771], ["Cl", "4a", 0.206, 0.206, 0.206], ["Cl", "4a", 0.7991, 0.7991, 0.7991], ["Cl", "12b", -0.0066, 0.2992, 0.9495], ["Cl", "12b", 0.0153, 0.3014, 0.4433]], "relaxed_in": "r²SCAN+D4", "starting_structure": "a measured one from the Crystallography Open Database", "before_relaxation": {"space_group": "P2_13", "cell": {"a": 12.368}, "sites": [["In", "4a", 0.032, 0.032, 0.032], ["In", "4a", 0.469, 0.469, 0.469], ["In", "12b", 0.028, 0.752, 0.778], ["In", "12b", 0.0292, 0.7487, 0.2788], ["Cl", "4a", 0.2029, 0.2029, 0.2029], ["Cl", "4a", 0.7983, 0.7983, 0.7983], ["Cl", "12b", 0.004, 0.304, 0.9472], ["Cl", "12b", 0.0097, 0.3025, 0.45]]}}, "measured": ["Measured at an unlisted temperature: a = 12.368 Å (Acta Crystallographica 20, 905, 1966; COD 2310999). The relaxed volume is 2.2% larger. In the measured cell, the relaxed fractional coordinates put every atom within 0.15 Å of its measured place."], "notes_on_the_results": {"notes": ["Relaxed InCl: space group P2_13, 64 atoms in the primitive cell, 30.20 Å³ per atom, 4.13 g/cm³", "Neighbours: In1 has 3 Cl at 2.91 Å [InCl₃ trigonal pyramid]. In2 has 3 Cl at 2.91 Å and 3 In at 3.71 Å. In3 has 6 Cl (3 at 2.87 to 2.93 and 3 at 3.49 to 3.62 Å) and 3 In (1 at 3.71 and 2 at 3.78 Å). In4 has 5 Cl at 2.85 to 3.46 Å [1 more Cl at 3.62 Å]. Cl1 has 6 In (3 at 2.94 and 3 at 3.49 Å). Cl2 and Cl4 have 3 In at 2.85 to 2.93 Å. Cl3 has 6 In at 2.87 to 3.53 Å.", "Formation energy: −1.014 eV per atom, from fcc In (space group Fm-3m, not its usual form) and Cl₂ molecules.", "Magnetism: no moments survive from a start with parallel spins.", "Band gap (r²SCAN+D4): 2.47 eV, direct, at a point near k = (0.17, 0.17, 0). Here k is in the reciprocal axes of the conventional cell."]}, "run_times": {"this_calculation": ["The learned potential PET-MAD, first guess at the structure, which DFT may not use (64 atoms): 14 s on 4 vCPUs (AMD EPYC).", "r²SCAN+D4 single point (64 atoms, 2×2×2 k-mesh, spin-polarised): 24 s on 16 vCPUs (AMD EPYC).", "r²SCAN+D4 relaxation, 2 runs (64 atoms): 26 s (3×3×3 k-mesh, 2 steps) and 2.4 min (2×2×2 k-mesh, 18 steps) on 16 vCPUs.", "r²SCAN+D4 single point with band energies, 2 runs (64 atoms, 2×2×2 k-mesh): 21 s (bands at 7 k-points) and 48 s (bands at 16 k-points) on 16 vCPUs (AMD EPYC).", "Together these used 71 vCPU-minutes."]}}